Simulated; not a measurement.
{"formula": "HfW2O8", "space_group": "P2_13", "property": "Seebeck coefficient against doping and temperature", "of": {"carriers": "electrons"}, "method": {"name": "Boltzmann equation at a constant relaxation time, on r²SCAN's bands with spin–orbit coupling", "program": "The DFT code and BoltzTraP2 26.3.1", "known_error": "In our only tests with gaps over 1 eV in r²SCAN, on three oxides and TiCoSb, whose gaps reach 2.2 eV, it fell short of all 14 measured coefficients, typically by a third. Our checks add no k-points between the lines that a note describes, so a value can occasionally be off by several times what they show, above all where many bands cross near an edge, as in a supercell."}, "notes": ["Each mass is that of one parabolic band with as many electrons and the same conductivity or Seebeck coefficient.", "While one sign of carrier conducts, the coefficient depends on how the relaxation time changes with energy, and not on its length. The second set of values has scattering in proportion to the density of states, which in doped crystals missed measurements by more, nearly always falling short, and sometimes had the wrong sign.", "The highest power factor is sought among the dopings of 10¹⁷ to 10²¹ per cm³ that give the coefficient the carriers' own sign, and leave the Fermi level within 0.5 eV of the gap.", "Doping only moves the Fermi level in the static crystal's bands, which is crude at 10²¹ per cm³. Phonon drag and polarons are left out, and whether the crystal can be so doped or so heated isn't calculated.", "The remaining notes are on the crystal's structure and ground state.", "In a wide-gap oxide of Ti, V, Nb, Ta, Mo or W, the gap in r²SCAN is typically 0 to 15% below the measured edge of absorption, by our tests."], "values": {"net_doping_per_cm3": [1e+18, 1e+19, 1e+20, 1e+21], "seebeck_coefficient_microvolt_per_K": {"300 K": [-726, -528, -330, -130], "600 K": [-763, -564, -365, -161], "900 K": [-782, -584, -385, -182]}, "seebeck_coefficient_with_scattering_by_density_of_states_microvolt_per_K": {"300 K": [-720, -522, -324, -129], "600 K": [-770, -571, -373, -172], "900 K": [-791, -593, -394, -192]}, "conductivity_over_relaxation_time_1e18_per_ohm_m_s": {"300 K": [0.0057, 0.057, 0.56, 5.2], "600 K": [0.0045, 0.045, 0.45, 4.1], "900 K": [0.0036, 0.036, 0.36, 3.3]}, "fermi_level_above_the_conduction_band_bottom_eV": {"300 K": [-0.17, -0.11, -0.05, 0.03], "600 K": [-0.37, -0.25, -0.13, 0.0], "900 K": [-0.59, -0.41, -0.23, -0.04]}, "conductivity_mass_in_electron_masses": {"300 K": [5.0, 5.0, 5.0, 5.4], "600 K": [6.3, 6.3, 6.3, 6.9], "900 K": [7.7, 7.7, 7.8, 8.5]}, "seebeck_mass_in_electron_masses": {"300 K": [6.1, 6.1, 6.0, 5.0], "600 K": [4.0, 4.0, 4.0, 3.4], "900 K": [3.1, 3.1, 3.1, 2.7]}, "highest_power_factor_over_relaxation_time_1e10_W_per_m_K2_s": {"300 K": 9.9, "600 K": 11, "900 K": 11}, "doping_at_that_power_factor_per_cm3": {"300 K": 5e+20, "600 K": 7e+20, "900 K": 9e+20}, "seebeck_coefficient_at_that_power_factor_microvolt_per_K": {"300 K": -184, "600 K": -196, "900 K": -196}, "gap_of_these_bands_eV": 4.33}, "structure": {"cell": {"a": 9.171}, "sites": [["Hf", "4a", 0.2515, 0.2515, 0.2515], ["W", "4a", 0.5913, 0.5913, 0.5913], ["W", "4a", 0.8509, 0.8509, 0.8509], ["O", "4a", 0.4834, 0.4834, 0.4834], ["O", "4a", 0.7418, 0.7418, 0.7418], ["O", "12b", 0.038, 0.8069, 0.8178], ["O", "12b", 0.0446, 0.3028, 0.188]], "relaxed_in": "r²SCAN", "starting_structure": "a calculated one from the Materials Project"}, "ground_state": {"method": "r²SCAN", "program": "dft", "energy_above_hull_meV_per_atom": 40, "magnetic_order": "none"}, "notes_on_the_results": {"notes": ["The bands have a gap of 4.33 eV, against a gap of 4.40 eV without spin–orbit coupling.", "Within 0.3 eV of their bottom, the conduction bands have minima at X (one valley, in one spin–orbit branch), at X (3 valleys, in one spin–orbit branch, 0.01 eV higher), at X (3 valleys, 0.04 eV higher), at Γ (one valley, in one spin–orbit branch, 0.13 eV higher) and further off at other points. Valleys with a barrier of under 15 meV between them count as one. Where the coupling parts the spins, a valley that is named for a point may lie beside it. Where two bands cross, the interpolation can make the crossing look like a valley.", "The sums count the calculated bands' states within 1.2 eV of the band edges, with BoltzTraP2's limit on the Fermi function's argument (fd._FD_XMAX) set to 60. For the second set, our script finds the mean squared velocity at each energy in bins of 0.005 meV, on up to eight randomly shifted k-meshes.", "BoltzTraP2 interpolated the bands from 99 k-points that symmetry leaves distinct, and misses further points near the edges by about 1 meV. The crystal's lattice planes lie up to 9.2 Å apart, so each k-point near a band edge was put on a line of 12 across the zone, at right angles to those planes. As a check, the sums were repeated with lines of half as many, with other random shifts. That changes the given tables of Seebeck coefficients and conductivities by 4% or less, with a coefficient's size taken as at least 86 μV/K and at most 500."]}, "run_times": {"this_property": ["r²SCAN+SOC single point with band energies, 2 runs (44 atoms, 3×3×3 k-mesh): 58 s (bands at 8 k-points) and 2.8 min (bands at 51 k-points) on 16 vCPUs (AMD EPYC).", "r²SCAN+SOC single point with band energies (44 atoms, 3×3×3 k-mesh, bands at 74 k-points): 14 min on 16 vCPUs (Intel Xeon).", "BoltzTraP2, band interpolation and Boltzmann transport, 2 runs (44 atoms, 96 bands): 63 s (35 irreducible k-points) and 66 s (99 irreducible k-points) on 4 vCPUs (Intel Xeon).", "BoltzTraP2, band interpolation and search for valleys (44 atoms, 96 bands, 31 irreducible k-points): 2 s on 4 vCPUs (Intel Xeon).", "Together these used 5.0 vCPU-hours."]}}